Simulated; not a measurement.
{"material": "amorphous La₀.₈Al₀.₂O₁.₅ on GaN", "family": "amorphous insulators on GaN and silicon carbide", "design": {"channel": "GaN", "host": "La", "guest": "Al", "share": 0.2, "nitrogen": 0}, "what": "one periodic stack of amorphous La₀.₈Al₀.₂O₁.₅ and GaN(0001), with two interfaces", "formula": "Al8Ga120La32H18N120O69", "method": "Quenched from the melt with the learned potential PET-MAD, and partly relaxed in r²SCAN with the channel's inner planes held. The barriers use this stack's line-up, HSE06 edges for the channel, and dielectric-dependent PBE0 edges for the vibrating glass. The channel is two mirrored halves, whose backs are capped with hydrogen and face each other across a gap.", "check_against_measurements": {"summary": "Barriers for holes were compared with 18 photoemission values from three groups, mostly of simple oxides on GaN. A change of insulator within one group's values was 0.63 eV off, against 1.03 eV for predicting no change, but among the metal oxides alone it was hardly better than predicting no change. Barriers for electrons failed the same check (1.6 eV off, no better than no change), and oxynitrides, the interface's own dipole and the other properties are unchecked.", "properties": {"barrier for holes": {"bar": "missed, with an error in a change of 0.63 eV, where 0.5 was allowed and predicting no change gives 1.03", "least_change_taken_as_resolved": "0.65 eV"}}, "failed": {"barrier for electrons": "an error in a change of 1.63 eV, against a bar of 0.50 and 1.60 for predicting no change"}}, "known_limit": "Against 12 measured cases on GaN and SiC, ten of this method's conduction edges were within about 0.8 eV, as often high as low. MgO's was about 3 eV too low, and that of an oxide of Al and Ti 1.5 eV too high. So a change in the barrier for electrons between insulators was no better than predicting none.", "caveats": ["By our own rule, a cell is partly crystallised if its cations' strongest Bragg peak is over half a perfect crystal's. Glassy ones have 0.15 to 0.4 of it, and some lie between.", "The hybrid's gaps of these glasses can miss those of real films by about 2 eV either way. Silica's is 9.9 eV against a measured 8.9 (Afanas'ev and Stesmans, 2000), and MgO's barriers on GaN are 2.3 eV for holes and 0.1 for electrons, against a measured 1.2 and 2.8 (Supardan and colleagues, 2019)."], "against_photoemission": "This very pair wasn't compared. In the check's La₂O₃ on GaN, the barrier for holes is 0.97 eV below one group's measured value. This design may miss by another amount.", "quench_ps": 13.8, "partly_crystallised": false, "strongest_bragg_peak_of_the_cations": 0.266, "barriers_ev": {"electrons": 2.338, "holes": -0.004}, "r2scan_gap_at_one_k_point_ev": 1.707, "largest_force_left_ev_angstrom": 0.105, "structure_from_learned_potential": {"lattice_angstrom": [[9.567, 5.524, 0.0], [-9.567, 5.524, 0.0], [0.0, 0.0, 47.663]], "sites_fractional": [["Ga", 0.0028, 0.4952, 0.5867], ["Ga", 0.1674, 0.8232, 0.5899], ["Ga", 0.0088, 0.9994, 0.5903], ["Ga", 0.1684, 0.3295, 0.5914], ["Ga", 0.3376, 0.6621, 0.5871], ["Ga", 0.338, 0.1695, 0.5854], ["Ga", 0.5039, 0.4991, 0.5883], ["Ga", 0.6731, 0.839, 0.5917], ["Ga", 0.4984, 0.001, 0.5903], ["Ga", 0.6729, 0.3315, 0.5865], ["Ga", 0.8348, 0.6664, 0.581], ["Ga", 0.8367, 0.1657, 0.5914], ["N", 0.1691, 0.6619, 0.5746], ["N", 0.3293, 0.9944, 0.5755], ["N", 0.1686, 0.1657, 0.575], ["N", 0.3363, 0.4949, 0.5752], ["N", 0.5044, 0.8346, 0.5765], ["N", 0.509, 0.336, 0.5737], ["N", 0.6691, 0.6708, 0.5758], ["N", 0.8405, 0.0014, 0.577], ["N", 0.6691, 0.1627, 0.5758], ["N", 0.8375, 0.5001, 0.5743], ["N", 0.005, 0.8308, 0.5754], ["N", 0.0016, 0.3287, 0.5755], ["Ga", 0.1672, 0.6666, 0.5337], ["Ga", 0.3331, 0.9987, 0.5343], ["Ga", 0.1663, 0.1671, 0.5343], ["Ga", 0.3326, 0.4983, 0.5343], ["Ga", 0.5011, 0.8341, 0.5349], ["Ga", 0.5011, 0.334, 0.5333], ["Ga", 0.6647, 0.6677, 0.5337], ["Ga", 0.8343, 0.0006, 0.5354], ["Ga", 0.6671, 0.165, 0.5345], ["Ga", 0.8338, 0.4985, 0.5327], ["Ga", 0.0032, 0.8358, 0.5336], ["Ga", 0.0003, 0.3314, 0.5346], ["N", 0.0, 0.5, 0.5207], ["N", 0.1667, 0.8333, 0.5207], ["N", 0.0, 0.0, 0.5207], ["N", 0.1667, 0.3333, 0.5207], ["N", 0.3333, 0.6667, 0.5207], ["N", 0.3333, 0.1667, 0.5207], ["N", 0.5, 0.5, 0.5207], ["N", 0.6667, 0.8333, 0.5207], ["N", 0.5, 0.0, 0.5207], ["N", 0.6667, 0.3333, 0.5207], ["N", 0.8333, 0.6667, 0.5207], ["N", 0.8333, 0.1667, 0.5207], ["Ga", 0.0, 0.5, 0.4797], ["Ga", 0.1667, 0.8333, 0.4797], ["Ga", 0.0, 0.0, 0.4797], ["Ga", 0.1667, 0.3333, 0.4797], ["Ga", 0.3333, 0.6667, 0.4797], ["Ga", 0.3333, 0.1667, 0.4797], ["Ga", 0.5, 0.5, 0.4797], ["Ga", 0.6667, 0.8333, 0.4797], ["Ga", 0.5, 0.0, 0.4797], ["Ga", 0.6667, 0.3333, 0.4797], ["Ga", 0.8333, 0.6667, 0.4797], ["Ga", 0.8333, 0.1667, 0.4797], ["N", 0.1667, 0.6667, 0.4663], ["N", 0.3333, 1.0, 0.4663], ["N", 0.1667, 0.1667, 0.4663], ["N", 0.3333, 0.5, 0.4663], ["N", 0.5, 0.8333, 0.4663], ["N", 0.5, 0.3333, 0.4663], ["N", 0.6667, 0.6667, 0.4663], ["N", 0.8333, 1.0, 0.4663], ["N", 0.6667, 0.1667, 0.4663], ["N", 0.8333, 0.5, 0.4663], ["N", 0.0, 0.8333, 0.4663], ["N", 1.0, 0.3333, 0.4663], ["Ga", 0.1667, 0.6667, 0.4252], ["Ga", 0.3333, 1.0, 0.4252], ["Ga", 0.1667, 0.1667, 0.4252], ["Ga", 0.3333, 0.5, 0.4252], ["Ga", 0.5, 0.8333, 0.4252], ["Ga", 0.5, 0.3333, 0.4252], ["Ga", 0.6667, 0.6667, 0.4252], ["Ga", 0.8333, 1.0, 0.4252], ["Ga", 0.6667, 0.1667, 0.4252], ["Ga", 0.8333, 0.5, 0.4252], ["Ga", 0.0, 0.8333, 0.4252], ["Ga", 1.0, 0.3333, 0.4252], ["N", 0.0, 0.5, 0.4118], ["N", 0.1667, 0.8333, 0.4118], ["N", 0.0, 0.0, 0.4118], ["N", 0.1667, 0.3333, 0.4118], ["N", 0.3333, 0.6667, 0.4118], ["N", 0.3333, 0.1667, 0.4118], ["N", 0.5, 0.5, 0.4118], ["N", 0.6667, 0.8333, 0.4118], ["N", 0.5, 0.0, 0.4118], ["N", 0.6667, 0.3333, 0.4118], ["N", 0.8333, 0.6667, 0.4118], ["N", 0.8333, 0.1667, 0.4118], ["Ga", 0.0, 0.5, 0.3707], ["Ga", 0.1667, 0.8333, 0.3707], ["Ga", 0.0, 0.0, 0.3707], ["Ga", 0.1667, 0.3333, 0.3707], ["Ga", 0.3333, 0.6667, 0.3707], ["Ga", 0.3333, 0.1667, 0.3707], ["Ga", 0.5, 0.5, 0.3707], ["Ga", 0.6667, 0.8333, 0.3707], ["Ga", 0.5, 0.0, 0.3707], ["Ga", 0.6667, 0.3333, 0.3707], ["Ga", 0.8333, 0.6667, 0.3707], ["Ga", 0.8333, 0.1667, 0.3707], ["N", 0.1667, 0.6667, 0.3573], ["N", 0.3333, 1.0, 0.3573], ["N", 0.1667, 0.1667, 0.3573], ["N", 0.3333, 0.5, 0.3573], ["N", 0.5, 0.8333, 0.3573], ["N", 0.5, 0.3333, 0.3573], ["N", 0.6667, 0.6667, 0.3573], ["N", 0.8333, 1.0, 0.3573], ["N", 0.6667, 0.1667, 0.3573], ["N", 0.8333, 0.5, 0.3573], ["N", 0.0, 0.8333, 0.3573], ["N", 1.0, 0.3333, 0.3573], ["H", 0.3333, 1.0, 0.3359], ["H", 0.1667, 0.1667, 0.3359], ["H", 0.3333, 0.5, 0.3359], ["H", 0.5, 0.8333, 0.3359], ["H", 0.6667, 0.6667, 0.3359], ["H", 0.6667, 0.1667, 0.3359], ["H", 0.8333, 0.5, 0.3359], ["H", 0.0, 0.8333, 0.3359], ["H", 1.0, 0.3333, 0.3359], ["Ga", 0.987, 0.4903, 0.9945], ["Ga", 0.161, 0.8317, 0.007], ["Ga", 0.0098, 0.0041, 0.9988], ["Ga", 0.1631, 0.3359, 0.0012], ["Ga", 0.3345, 0.6674, 0.0067], ["Ga", 0.3319, 0.1669, 0.0114], ["Ga", 0.4994, 0.5005, 0.9963], ["Ga", 0.668, 0.8313, 0.9963], ["Ga", 0.4946, 0.9963, 0.9984], ["Ga", 0.6587, 0.3252, 0.0001], ["Ga", 0.8281, 0.6614, 0.0004], ["Ga", 0.8342, 0.1643, 0.9999], ["N", 0.1615, 0.6623, 0.0109], ["N", 0.3302, 0.9971, 0.0148], ["N", 0.1661, 0.1705, 0.0156], ["N", 0.3344, 0.5009, 0.0135], ["N", 0.502, 0.834, 0.0131], ["N", 0.4977, 0.3363, 0.0146], ["N", 0.6615, 0.664, 0.0125], ["N", 0.8367, 0.9958, 0.0121], ["N", 0.6616, 0.1591, 0.0131], ["N", 0.8289, 0.4938, 0.0129], ["N", 0.9957, 0.8309, 0.0144], ["N", 0.9972, 0.3361, 0.0134], ["Ga", 0.1639, 0.6632, 0.0553], ["Ga", 0.3349, 0.9986, 0.0568], ["Ga", 0.1631, 0.1667, 0.0563], ["Ga", 0.3344, 0.4982, 0.055], ["Ga", 0.5034, 0.8354, 0.0547], ["Ga", 0.5038, 0.338, 0.0557], ["Ga", 0.6655, 0.6668, 0.0535], ["Ga", 0.8332, 0.999, 0.0535], ["Ga", 0.6669, 0.1662, 0.054], ["Ga", 0.8335, 0.4992, 0.0538], ["Ga", 0.9968, 0.8331, 0.0555], ["Ga", 0.9987, 0.3339, 0.0541], ["N", 0.0, 0.5, 0.0679], ["N", 0.1667, 0.8333, 0.0679], ["N", 0.0, 0.0, 0.0679], ["N", 0.1667, 0.3333, 0.0679], ["N", 0.3333, 0.6667, 0.0679], ["N", 0.3333, 0.1667, 0.0679], ["N", 0.5, 0.5, 0.0679], ["N", 0.6667, 0.8333, 0.0679], ["N", 0.5, 0.0, 0.0679], ["N", 0.6667, 0.3333, 0.0679], ["N", 0.8333, 0.6667, 0.0679], ["N", 0.8333, 0.1667, 0.0679], ["Ga", 0.0, 0.5, 0.109], ["Ga", 0.1667, 0.8333, 0.109], ["Ga", 0.0, 0.0, 0.109], ["Ga", 0.1667, 0.3333, 0.109], ["Ga", 0.3333, 0.6667, 0.109], ["Ga", 0.3333, 0.1667, 0.109], ["Ga", 0.5, 0.5, 0.109], ["Ga", 0.6667, 0.8333, 0.109], ["Ga", 0.5, 0.0, 0.109], ["Ga", 0.6667, 0.3333, 0.109], ["Ga", 0.8333, 0.6667, 0.109], ["Ga", 0.8333, 0.1667, 0.109], ["N", 0.1667, 0.6667, 0.1224], ["N", 0.3333, 1.0, 0.1224], ["N", 0.1667, 0.1667, 0.1224], ["N", 0.3333, 0.5, 0.1224], ["N", 0.5, 0.8333, 0.1224], ["N", 0.5, 0.3333, 0.1224], ["N", 0.6667, 0.6667, 0.1224], ["N", 0.8333, 1.0, 0.1224], ["N", 0.6667, 0.1667, 0.1224], ["N", 0.8333, 0.5, 0.1224], ["N", 0.0, 0.8333, 0.1224], ["N", 1.0, 0.3333, 0.1224], ["Ga", 0.1667, 0.6667, 0.1635], ["Ga", 0.3333, 1.0, 0.1635], ["Ga", 0.1667, 0.1667, 0.1635], ["Ga", 0.3333, 0.5, 0.1635], ["Ga", 0.5, 0.8333, 0.1635], ["Ga", 0.5, 0.3333, 0.1635], ["Ga", 0.6667, 0.6667, 0.1635], ["Ga", 0.8333, 1.0, 0.1635], ["Ga", 0.6667, 0.1667, 0.1635], ["Ga", 0.8333, 0.5, 0.1635], ["Ga", 0.0, 0.8333, 0.1635], ["Ga", 1.0, 0.3333, 0.1635], ["N", 0.0, 0.5, 0.1769], ["N", 0.1667, 0.8333, 0.1769], ["N", 0.0, 0.0, 0.1769], ["N", 0.1667, 0.3333, 0.1769], ["N", 0.3333, 0.6667, 0.1769], ["N", 0.3333, 0.1667, 0.1769], ["N", 0.5, 0.5, 0.1769], ["N", 0.6667, 0.8333, 0.1769], ["N", 0.5, 0.0, 0.1769], ["N", 0.6667, 0.3333, 0.1769], ["N", 0.8333, 0.6667, 0.1769], ["N", 0.8333, 0.1667, 0.1769], ["Ga", 0.0, 0.5, 0.218], ["Ga", 0.1667, 0.8333, 0.218], ["Ga", 0.0, 0.0, 0.218], ["Ga", 0.1667, 0.3333, 0.218], ["Ga", 0.3333, 0.6667, 0.218], ["Ga", 0.3333, 0.1667, 0.218], ["Ga", 0.5, 0.5, 0.218], ["Ga", 0.6667, 0.8333, 0.218], ["Ga", 0.5, 0.0, 0.218], ["Ga", 0.6667, 0.3333, 0.218], ["Ga", 0.8333, 0.6667, 0.218], ["Ga", 0.8333, 0.1667, 0.218], ["N", 0.1667, 0.6667, 0.2314], ["N", 0.3333, 1.0, 0.2314], ["N", 0.1667, 0.1667, 0.2314], ["N", 0.3333, 0.5, 0.2314], ["N", 0.5, 0.8333, 0.2314], ["N", 0.5, 0.3333, 0.2314], ["N", 0.6667, 0.6667, 0.2314], ["N", 0.8333, 1.0, 0.2314], ["N", 0.6667, 0.1667, 0.2314], ["N", 0.8333, 0.5, 0.2314], ["N", 0.0, 0.8333, 0.2314], ["N", 1.0, 0.3333, 0.2314], ["H", 0.3333, 1.0, 0.2528], ["H", 0.1667, 0.1667, 0.2528], ["H", 0.3333, 0.5, 0.2528], ["H", 0.5, 0.8333, 0.2528], ["H", 0.6667, 0.6667, 0.2528], ["H", 0.6667, 0.1667, 0.2528], ["H", 0.8333, 0.5, 0.2528], ["H", 0.0, 0.8333, 0.2528], ["H", 1.0, 0.3333, 0.2528], ["O", 0.6603, 0.8296, 0.9578], ["La", 0.0631, 0.8247, 0.7083], ["O", 0.8552, 0.0395, 0.9074], ["O", 0.3021, 0.6354, 0.7388], ["O", 0.454, 0.1218, 0.7517], ["O", 0.1987, 0.2599, 0.9084], ["O", 0.4442, 0.9589, 0.9618], ["La", 0.501, 0.054, 0.8021], ["Al", 0.5535, 0.3018, 0.7592], ["O", 0.8368, 0.1863, 0.6305], ["La", 0.1353, 0.7975, 0.8255], ["La", 0.2688, 0.0129, 0.652], ["La", 0.2167, 0.5631, 0.7911], ["O", 0.999, 0.5984, 0.7964], ["O", 0.5688, 0.0621, 0.8491], ["O", 0.1663, 0.0997, 0.7447], ["O", 0.0418, 0.1616, 0.8541], ["O", 0.5316, 0.5919, 0.6937], ["O", 0.4329, 0.3376, 0.7758], ["O", 0.6446, 0.7337, 0.7419], ["O", 0.6881, 0.2466, 0.9076], ["La", 0.0734, 0.476, 0.7129], ["O", 0.6939, 0.3246, 0.7814], ["La", 0.6678, 0.8148, 0.7895], ["O", 0.845, 0.1648, 0.9622], ["O", 0.9662, 0.4784, 0.9561], ["O", 0.1246, 0.0571, 0.6858], ["La", 0.7525, 0.4636, 0.9345], ["La", 0.8388, 0.605, 0.765], ["O", 0.4919, 0.8482, 0.9058], ["La", 0.8412, 0.2002, 0.7686], ["O", 0.2379, 0.5625, 0.9093], ["La", 0.3342, 0.4504, 0.6601], ["O", 0.6098, 0.3013, 0.9635], ["O", 0.2247, 0.3508, 0.7068], ["O", 0.9439, 0.8332, 0.7485], ["O", 0.6859, 0.8618, 0.8408], ["La", 0.072, 0.6074, 0.8869], ["La", 0.1272, 0.1324, 0.8121], ["Al", 0.6677, 0.7594, 0.7049], ["La", 0.833, 0.4229, 0.827], ["O", 0.5049, 0.3261, 0.6723], ["O", 0.1728, 0.3244, 0.6292], ["O", 0.6107, 0.9842, 0.7699], ["O", 0.8513, 0.3818, 0.6781], ["O", 0.2242, 0.8704, 0.7429], ["O", 0.7225, 0.6353, 0.8061], ["La", 0.4333, 0.8756, 0.7292], ["La", 0.7161, 0.4938, 0.6903], ["O", 0.1902, 0.5946, 0.8449], ["O", 0.9311, 0.6237, 0.8545], ["La", 0.4843, 0.6345, 0.919], ["O", 0.0445, 0.3961, 0.7594], ["O", 0.5241, 0.4879, 0.6264], ["O", 0.6322, 0.4399, 0.7351], ["La", 0.0203, 0.31, 0.9291], ["La", 0.3043, 0.2361, 0.9459], ["Al", 0.1329, 0.1717, 0.7123], ["La", 0.8147, 0.1034, 0.8603], ["O", 0.3179, 0.6428, 0.6257], ["O", 0.9944, 0.4901, 0.6264], ["O", 0.4726, 0.0022, 0.6283], ["O", 0.0829, 0.0165, 0.9636], ["La", 0.4745, 0.4437, 0.8188], ["O", 0.3636, 0.8234, 0.8101], ["O", 0.0278, 0.9795, 0.6281], ["La", 0.8846, 0.9952, 0.6587], ["O", 0.478, 0.4792, 0.9581], ["O", 0.2528, 0.0138, 0.7953], ["O", 0.834, 0.6643, 0.9627], ["O", 0.6926, 0.3491, 0.6267], ["O", 0.9551, 0.1039, 0.7235], ["La", 0.5138, 0.2048, 0.8746], ["O", 0.6837, 0.8581, 0.6303], ["O", 0.8399, 0.2201, 0.8159], ["O", 0.8253, 0.7816, 0.6894], ["Al", 0.1581, 0.6246, 0.6397], ["O", 0.2594, 0.8483, 0.872], ["La", 0.1356, 0.0433, 0.881], ["O", 0.9403, 0.5947, 0.7207], ["Al", 0.9736, 0.0018, 0.7501], ["O", 0.7116, 0.654, 0.9065], ["O", 0.3165, 0.1968, 0.8495], ["O", 0.6378, 0.412, 0.8487], ["Al", 0.5304, 0.3371, 0.6366], ["O", 0.2289, 0.3771, 0.8155], ["La", 0.2893, 0.8768, 0.9224], ["La", 0.4841, 0.8437, 0.6549], ["O", 0.4619, 0.5805, 0.8664], ["O", 0.0165, 0.9072, 0.8415], ["La", 0.6589, 0.0433, 0.9326], ["O", 0.9723, 0.3633, 0.8802], ["O", 0.3417, 0.9088, 0.6861], ["O", 0.3421, 0.0981, 0.9122], ["O", 0.3762, 0.1993, 0.6231], ["Al", 0.2715, 0.0315, 0.7585], ["La", 0.2051, 0.4022, 0.8651], ["La", 0.4377, 0.7895, 0.856], ["O", 0.1735, 0.331, 0.9638], ["Al", 0.843, 0.3407, 0.6427], ["O", 0.1989, 0.5952, 0.6736], ["La", 0.4328, 0.5116, 0.7404], ["La", 0.8791, 0.8548, 0.9342], ["O", 0.0575, 0.8212, 0.9121], ["La", 0.7631, 0.6978, 0.8566], ["O", 0.4522, 0.6094, 0.789], ["O", 0.9173, 0.0342, 0.7817], ["O", 0.6258, 0.8876, 0.6942], ["O", 0.1628, 0.7837, 0.629]]}, "structure_after_r2scan": {"lattice_angstrom": [[9.567, 5.524, 0.0], [-9.567, 5.524, 0.0], [0.0, 0.0, 47.663]], "sites_fractional": [["Ga", 0.0026, 0.4974, 0.5865], ["Ga", 0.167, 0.8263, 0.5897], ["Ga", 0.0067, 0.0011, 0.5909], ["Ga", 0.1681, 0.3313, 0.5912], ["Ga", 0.337, 0.6642, 0.5871], ["Ga", 0.3379, 0.1712, 0.5853], ["Ga", 0.5034, 0.5018, 0.5878], ["Ga", 0.6719, 0.8417, 0.5919], ["Ga", 0.4974, 0.0012, 0.5906], ["Ga", 0.6709, 0.3328, 0.5866], ["Ga", 0.8347, 0.6682, 0.5818], ["Ga", 0.836, 0.1684, 0.5915], ["N", 0.1684, 0.6642, 0.5743], ["N", 0.3294, 0.9966, 0.5752], ["N", 0.1681, 0.1669, 0.575], ["N", 0.3357, 0.4972, 0.5748], ["N", 0.5034, 0.8359, 0.576], ["N", 0.5084, 0.3381, 0.5733], ["N", 0.6697, 0.6735, 0.5756], ["N", 0.8397, 0.0042, 0.5769], ["N", 0.668, 0.1646, 0.5758], ["N", 0.8365, 0.5013, 0.5742], ["N", 0.0041, 0.8328, 0.5753], ["N", 0.0013, 0.331, 0.5753], ["Ga", 0.1673, 0.6669, 0.5339], ["Ga", 0.3331, 0.9989, 0.5345], ["Ga", 0.166, 0.1671, 0.5346], ["Ga", 0.3324, 0.4986, 0.5344], ["Ga", 0.5011, 0.8344, 0.5351], ["Ga", 0.5011, 0.3342, 0.5333], ["Ga", 0.6651, 0.6683, 0.534], ["Ga", 0.8343, 0.0011, 0.5357], ["Ga", 0.6669, 0.1651, 0.5348], ["Ga", 0.8337, 0.4989, 0.533], ["Ga", 0.0029, 0.836, 0.5339], ["Ga", 0.0002, 0.3315, 0.5347], ["N", 0.0, 0.5, 0.5207], ["N", 0.1667, 0.8333, 0.5207], ["N", 0.0, 0.0, 0.5207], ["N", 0.1667, 0.3333, 0.5207], ["N", 0.3333, 0.6667, 0.5207], ["N", 0.3333, 0.1667, 0.5207], ["N", 0.5, 0.5, 0.5207], ["N", 0.6667, 0.8333, 0.5207], ["N", 0.5, 0.0, 0.5207], ["N", 0.6667, 0.3333, 0.5207], ["N", 0.8333, 0.6667, 0.5207], ["N", 0.8333, 0.1667, 0.5207], ["Ga", 0.0, 0.5, 0.4797], ["Ga", 0.1667, 0.8333, 0.4797], ["Ga", 0.0, 0.0, 0.4797], ["Ga", 0.1667, 0.3333, 0.4797], ["Ga", 0.3333, 0.6667, 0.4797], ["Ga", 0.3333, 0.1667, 0.4797], ["Ga", 0.5, 0.5, 0.4797], ["Ga", 0.6667, 0.8333, 0.4797], ["Ga", 0.5, 0.0, 0.4797], ["Ga", 0.6667, 0.3333, 0.4797], ["Ga", 0.8333, 0.6667, 0.4797], ["Ga", 0.8333, 0.1667, 0.4797], ["N", 0.1667, 0.6667, 0.4663], ["N", 0.3333, 1.0, 0.4663], ["N", 0.1667, 0.1667, 0.4663], ["N", 0.3333, 0.5, 0.4663], ["N", 0.5, 0.8333, 0.4663], ["N", 0.5, 0.3333, 0.4663], ["N", 0.6667, 0.6667, 0.4663], ["N", 0.8333, 1.0, 0.4663], ["N", 0.6667, 0.1667, 0.4663], ["N", 0.8333, 0.5, 0.4663], ["N", 0.0, 0.8333, 0.4663], ["N", 1.0, 0.3333, 0.4663], ["Ga", 0.1667, 0.6667, 0.4252], ["Ga", 0.3333, 1.0, 0.4252], ["Ga", 0.1667, 0.1667, 0.4252], ["Ga", 0.3333, 0.5, 0.4252], ["Ga", 0.5, 0.8333, 0.4252], ["Ga", 0.5, 0.3333, 0.4252], ["Ga", 0.6667, 0.6667, 0.4252], ["Ga", 0.8333, 1.0, 0.4252], ["Ga", 0.6667, 0.1667, 0.4252], ["Ga", 0.8333, 0.5, 0.4252], ["Ga", 0.0, 0.8333, 0.4252], ["Ga", 1.0, 0.3333, 0.4252], ["N", 0.0, 0.5, 0.4118], ["N", 0.1667, 0.8333, 0.4118], ["N", 0.0, 0.0, 0.4118], ["N", 0.1667, 0.3333, 0.4118], ["N", 0.3333, 0.6667, 0.4118], ["N", 0.3333, 0.1667, 0.4118], ["N", 0.5, 0.5, 0.4118], ["N", 0.6667, 0.8333, 0.4118], ["N", 0.5, 0.0, 0.4118], ["N", 0.6667, 0.3333, 0.4118], ["N", 0.8333, 0.6667, 0.4118], ["N", 0.8333, 0.1667, 0.4118], ["Ga", 0.0, 0.5, 0.3707], ["Ga", 0.1667, 0.8333, 0.3707], ["Ga", 0.0, 0.0, 0.3707], ["Ga", 0.1667, 0.3333, 0.3707], ["Ga", 0.3333, 0.6667, 0.3707], ["Ga", 0.3333, 0.1667, 0.3707], ["Ga", 0.5, 0.5, 0.3707], ["Ga", 0.6667, 0.8333, 0.3707], ["Ga", 0.5, 0.0, 0.3707], ["Ga", 0.6667, 0.3333, 0.3707], ["Ga", 0.8333, 0.6667, 0.3707], ["Ga", 0.8333, 0.1667, 0.3707], ["N", 0.1667, 0.6667, 0.3573], ["N", 0.3333, 1.0, 0.3573], ["N", 0.1667, 0.1667, 0.3573], ["N", 0.3333, 0.5, 0.3573], ["N", 0.5, 0.8333, 0.3573], ["N", 0.5, 0.3333, 0.3573], ["N", 0.6667, 0.6667, 0.3573], ["N", 0.8333, 1.0, 0.3573], ["N", 0.6667, 0.1667, 0.3573], ["N", 0.8333, 0.5, 0.3573], ["N", 0.0, 0.8333, 0.3573], ["N", 1.0, 0.3333, 0.3573], ["H", 0.3333, 1.0, 0.3359], ["H", 0.1667, 0.1667, 0.3359], ["H", 0.3333, 0.5, 0.3359], ["H", 0.5, 0.8333, 0.3359], ["H", 0.6667, 0.6667, 0.3359], ["H", 0.6667, 0.1667, 0.3359], ["H", 0.8333, 0.5, 0.3359], ["H", 0.0, 0.8333, 0.3359], ["H", 1.0, 0.3333, 0.3359], ["Ga", 0.983, 0.4924, 0.9944], ["Ga", 0.1627, 0.8346, 0.0055], ["Ga", 0.0079, 0.0072, 0.9985], ["Ga", 0.1614, 0.3405, 0.0007], ["Ga", 0.3329, 0.6685, 0.0057], ["Ga", 0.3312, 0.1696, 0.0095], ["Ga", 0.501, 0.5027, 0.9961], ["Ga", 0.6636, 0.8335, 0.9961], ["Ga", 0.4905, 0.9966, 0.9983], ["Ga", 0.6585, 0.3244, 0.9996], ["Ga", 0.829, 0.6681, 0.9996], ["Ga", 0.8319, 0.1655, 0.9997], ["N", 0.16, 0.6636, 0.0112], ["N", 0.3288, 0.0003, 0.0152], ["N", 0.1662, 0.1747, 0.0151], ["N", 0.3354, 0.5034, 0.0134], ["N", 0.4987, 0.8356, 0.0134], ["N", 0.498, 0.3374, 0.0143], ["N", 0.6611, 0.6677, 0.0126], ["N", 0.8347, 0.9973, 0.0121], ["N", 0.6595, 0.1585, 0.0134], ["N", 0.8258, 0.4977, 0.0127], ["N", 0.9981, 0.8352, 0.014], ["N", 0.9947, 0.3379, 0.0135], ["Ga", 0.1636, 0.6636, 0.0547], ["Ga", 0.3346, 0.9994, 0.0563], ["Ga", 0.1637, 0.1673, 0.0556], ["Ga", 0.3347, 0.4988, 0.0545], ["Ga", 0.5028, 0.8354, 0.0544], ["Ga", 0.5033, 0.3375, 0.0551], ["Ga", 0.6653, 0.6671, 0.0532], ["Ga", 0.8328, 0.9991, 0.0531], ["Ga", 0.6664, 0.1658, 0.0539], ["Ga", 0.8328, 0.4997, 0.0533], ["Ga", 0.9974, 0.8334, 0.0549], ["Ga", 0.9983, 0.3341, 0.0538], ["N", 0.0, 0.5, 0.0679], ["N", 0.1667, 0.8333, 0.0679], ["N", 0.0, 0.0, 0.0679], ["N", 0.1667, 0.3333, 0.0679], ["N", 0.3333, 0.6667, 0.0679], ["N", 0.3333, 0.1667, 0.0679], ["N", 0.5, 0.5, 0.0679], ["N", 0.6667, 0.8333, 0.0679], ["N", 0.5, 0.0, 0.0679], ["N", 0.6667, 0.3333, 0.0679], ["N", 0.8333, 0.6667, 0.0679], ["N", 0.8333, 0.1667, 0.0679], ["Ga", 0.0, 0.5, 0.109], ["Ga", 0.1667, 0.8333, 0.109], ["Ga", 0.0, 0.0, 0.109], ["Ga", 0.1667, 0.3333, 0.109], ["Ga", 0.3333, 0.6667, 0.109], ["Ga", 0.3333, 0.1667, 0.109], ["Ga", 0.5, 0.5, 0.109], ["Ga", 0.6667, 0.8333, 0.109], ["Ga", 0.5, 0.0, 0.109], ["Ga", 0.6667, 0.3333, 0.109], ["Ga", 0.8333, 0.6667, 0.109], ["Ga", 0.8333, 0.1667, 0.109], ["N", 0.1667, 0.6667, 0.1224], ["N", 0.3333, 1.0, 0.1224], ["N", 0.1667, 0.1667, 0.1224], ["N", 0.3333, 0.5, 0.1224], ["N", 0.5, 0.8333, 0.1224], ["N", 0.5, 0.3333, 0.1224], ["N", 0.6667, 0.6667, 0.1224], ["N", 0.8333, 1.0, 0.1224], ["N", 0.6667, 0.1667, 0.1224], ["N", 0.8333, 0.5, 0.1224], ["N", 0.0, 0.8333, 0.1224], ["N", 1.0, 0.3333, 0.1224], ["Ga", 0.1667, 0.6667, 0.1635], ["Ga", 0.3333, 1.0, 0.1635], ["Ga", 0.1667, 0.1667, 0.1635], ["Ga", 0.3333, 0.5, 0.1635], ["Ga", 0.5, 0.8333, 0.1635], ["Ga", 0.5, 0.3333, 0.1635], ["Ga", 0.6667, 0.6667, 0.1635], ["Ga", 0.8333, 1.0, 0.1635], ["Ga", 0.6667, 0.1667, 0.1635], ["Ga", 0.8333, 0.5, 0.1635], ["Ga", 0.0, 0.8333, 0.1635], ["Ga", 1.0, 0.3333, 0.1635], ["N", 0.0, 0.5, 0.1769], ["N", 0.1667, 0.8333, 0.1769], ["N", 0.0, 0.0, 0.1769], ["N", 0.1667, 0.3333, 0.1769], ["N", 0.3333, 0.6667, 0.1769], ["N", 0.3333, 0.1667, 0.1769], ["N", 0.5, 0.5, 0.1769], ["N", 0.6667, 0.8333, 0.1769], ["N", 0.5, 0.0, 0.1769], ["N", 0.6667, 0.3333, 0.1769], ["N", 0.8333, 0.6667, 0.1769], ["N", 0.8333, 0.1667, 0.1769], ["Ga", 0.0, 0.5, 0.218], ["Ga", 0.1667, 0.8333, 0.218], ["Ga", 0.0, 0.0, 0.218], ["Ga", 0.1667, 0.3333, 0.218], ["Ga", 0.3333, 0.6667, 0.218], ["Ga", 0.3333, 0.1667, 0.218], ["Ga", 0.5, 0.5, 0.218], ["Ga", 0.6667, 0.8333, 0.218], ["Ga", 0.5, 0.0, 0.218], ["Ga", 0.6667, 0.3333, 0.218], ["Ga", 0.8333, 0.6667, 0.218], ["Ga", 0.8333, 0.1667, 0.218], ["N", 0.1667, 0.6667, 0.2314], ["N", 0.3333, 1.0, 0.2314], ["N", 0.1667, 0.1667, 0.2314], ["N", 0.3333, 0.5, 0.2314], ["N", 0.5, 0.8333, 0.2314], ["N", 0.5, 0.3333, 0.2314], ["N", 0.6667, 0.6667, 0.2314], ["N", 0.8333, 1.0, 0.2314], ["N", 0.6667, 0.1667, 0.2314], ["N", 0.8333, 0.5, 0.2314], ["N", 0.0, 0.8333, 0.2314], ["N", 1.0, 0.3333, 0.2314], ["H", 0.3333, 1.0, 0.2528], ["H", 0.1667, 0.1667, 0.2528], ["H", 0.3333, 0.5, 0.2528], ["H", 0.5, 0.8333, 0.2528], ["H", 0.6667, 0.6667, 0.2528], ["H", 0.6667, 0.1667, 0.2528], ["H", 0.8333, 0.5, 0.2528], ["H", 0.0, 0.8333, 0.2528], ["H", 1.0, 0.3333, 0.2528], ["O", 0.6438, 0.8356, 0.9583], ["La", 0.0542, 0.8365, 0.7072], ["O", 0.8394, 0.0734, 0.9081], ["O", 0.2889, 0.6563, 0.7376], ["O", 0.4383, 0.1454, 0.7499], ["O", 0.1931, 0.2872, 0.9075], ["O", 0.4247, 0.957, 0.9626], ["La", 0.4787, 0.0786, 0.8013], ["Al", 0.5402, 0.3238, 0.7578], ["O", 0.8368, 0.1949, 0.6301], ["La", 0.1188, 0.817, 0.8231], ["La", 0.2675, 0.0203, 0.6522], ["La", 0.1978, 0.5779, 0.7903], ["O", 0.9792, 0.6168, 0.794], ["O", 0.5655, 0.1027, 0.8468], ["O", 0.1526, 0.1242, 0.7441], ["O", 0.0295, 0.1816, 0.8537], ["O", 0.517, 0.6209, 0.6915], ["O", 0.4227, 0.3653, 0.7736], ["O", 0.6394, 0.7515, 0.741], ["O", 0.6848, 0.2877, 0.9065], ["La", 0.067, 0.4901, 0.7122], ["O", 0.6738, 0.342, 0.7813], ["La", 0.6493, 0.839, 0.7893], ["O", 0.8379, 0.1697, 0.9623], ["O", 0.9531, 0.4862, 0.9569], ["O", 0.1317, 0.073, 0.6848], ["La", 0.7227, 0.4821, 0.9359], ["La", 0.8195, 0.6317, 0.7635], ["O", 0.494, 0.8934, 0.9042], ["La", 0.8261, 0.225, 0.7696], ["O", 0.2379, 0.6325, 0.9117], ["La", 0.3335, 0.4576, 0.6601], ["O", 0.614, 0.288, 0.9631], ["O", 0.2199, 0.3667, 0.7052], ["O", 0.9379, 0.8562, 0.7461], ["O", 0.674, 0.8888, 0.8398], ["La", 0.051, 0.6275, 0.8856], ["La", 0.1045, 0.151, 0.8104], ["Al", 0.6655, 0.7759, 0.7042], ["La", 0.8142, 0.4473, 0.8252], ["O", 0.4994, 0.3397, 0.672], ["O", 0.1724, 0.329, 0.6287], ["O", 0.5966, 0.0108, 0.7691], ["O", 0.8476, 0.393, 0.6773], ["O", 0.2158, 0.8949, 0.7421], ["O", 0.7067, 0.6606, 0.8051], ["La", 0.4224, 0.899, 0.7303], ["La", 0.7165, 0.5073, 0.6895], ["O", 0.1705, 0.6156, 0.844], ["O", 0.916, 0.649, 0.8527], ["La", 0.4745, 0.6711, 0.918], ["O", 0.0374, 0.407, 0.7578], ["O", 0.5242, 0.4939, 0.6256], ["O", 0.6229, 0.4592, 0.7334], ["La", 0.0063, 0.3258, 0.9291], ["La", 0.2906, 0.2485, 0.9441], ["Al", 0.1297, 0.1871, 0.7103], ["La", 0.8028, 0.1293, 0.8606], ["O", 0.3142, 0.6466, 0.6252], ["O", 0.9929, 0.4959, 0.6258], ["O", 0.4689, 0.9989, 0.628], ["O", 0.0752, 0.0306, 0.963], ["La", 0.4595, 0.4655, 0.817], ["O", 0.3511, 0.8469, 0.8089], ["O", 0.0205, 0.9826, 0.6284], ["La", 0.8767, 0.0057, 0.66], ["O", 0.4925, 0.4792, 0.958], ["O", 0.2362, 0.0376, 0.7936], ["O", 0.8338, 0.6878, 0.9623], ["O", 0.6907, 0.355, 0.6264], ["O", 0.9464, 0.111, 0.7168], ["La", 0.5032, 0.2354, 0.8732], ["O", 0.6796, 0.8659, 0.6298], ["O", 0.8469, 0.2575, 0.816], ["O", 0.8171, 0.783, 0.6886], ["Al", 0.156, 0.6321, 0.6393], ["O", 0.2448, 0.8791, 0.8699], ["La", 0.1298, 0.0606, 0.8785], ["O", 0.9285, 0.6073, 0.7198], ["Al", 0.9577, 0.0214, 0.7467], ["O", 0.6982, 0.6817, 0.9067], ["O", 0.3105, 0.2224, 0.8467], ["O", 0.6228, 0.4457, 0.8484], ["Al", 0.5289, 0.344, 0.6366], ["O", 0.2146, 0.3981, 0.8148], ["La", 0.277, 0.8886, 0.9205], ["La", 0.4794, 0.8439, 0.6568], ["O", 0.4443, 0.6133, 0.8685], ["O", 0.0059, 0.9334, 0.8387], ["La", 0.6437, 0.0872, 0.9334], ["O", 0.9724, 0.3872, 0.8821], ["O", 0.3444, 0.9232, 0.6856], ["O", 0.3393, 0.1199, 0.9115], ["O", 0.3801, 0.203, 0.6225], ["Al", 0.2563, 0.0549, 0.7571], ["La", 0.1912, 0.4225, 0.8636], ["La", 0.423, 0.817, 0.8551], ["O", 0.1734, 0.3569, 0.9634], ["Al", 0.8413, 0.3483, 0.6424], ["O", 0.1961, 0.6093, 0.6732], ["La", 0.4203, 0.5346, 0.7394], ["La", 0.8649, 0.8808, 0.9333], ["O", 0.0405, 0.8518, 0.9097], ["La", 0.7492, 0.7221, 0.8558], ["O", 0.4356, 0.6316, 0.7875], ["O", 0.8964, 0.0529, 0.7776], ["O", 0.6489, 0.9165, 0.6912], ["O", 0.1583, 0.789, 0.6284]]}, "definitions": "The barrier for holes is the channel's valence edge less the insulator's, and that for electrons is the insulator's conduction edge less the channel's. By our own rule, the glass's valence edge passes over one filled level for every 20 anions, which in oxides usually puts it 0.2 to 0.7 eV under the highest, and with nitrogen can put it further. Its conduction edge passes over up to as many empty levels that are spread over fewer than ten atoms.", "run_times": ["r²SCAN and HSE06 on the channel's crystal (4 atoms): 11 s on 16 vCPUs (Intel Xeon).", "melt, quench and vibrations of the glass with PET-MAD, 6 runs (100 atoms): 1,351 to 2,062 s each on 4 vCPUs (AMD EPYC).", "r²SCAN relaxation of the glass in the DFT code, 6 runs (100 atoms): 191 to 629 s each on 16 vCPUs (AMD EPYC, Intel Xeon).", "levels of the glass in the DFT code, once with HSE06 and twice with dielectric-dependent PBE0, 6 runs (100 atoms): 270 to 634 s each on 16 vCPUs (AMD EPYC, Intel Xeon).", "melt and quench of the insulator on the channel with PET-MAD, 10 runs (277 atoms): 953 to 3,309 s each on 16 vCPUs (AMD EPYC, Intel Xeon).", "r²SCAN relaxation of the stack in the DFT code, 10 runs (367 atoms): 498 to 1,137 s each on 16 vCPUs (AMD EPYC, Intel Xeon)."]}